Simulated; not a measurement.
{"formula": "TbB2", "space_group": "P6/mmm", "property": "a structure, formation energy and energy above competing phases from up to four learned potentials", "method": {"name": "a look by learned potentials, starting from the crystal as relaxed in r²SCAN", "program": "UPET 0.3.1; MACE 0.3.16; ASE 3.30", "run_in": "the learned potential PET-OMat", "as_run": ["Learned potentials relaxed the crystal again, with its symmetry kept, so the structure and all values here come from their relaxations and not from DFT's. They give no moments and no gap. This is PET-OMat's structure."], "in_general": "Up to four learned potentials, and not DFT, relax the crystal, its elements and its likeliest competing phases: PET-MAD 1.6 and PET-OMATPES, which learned r²SCAN, and PET-OMat and MACE-MPA-0, which learned PBE. The first that suits it gives the values. None has dispersion or tells magnetic orders apart. For nine in ten dense, nonmagnetic crystals, volume was within 1% of r²SCAN's, and energy above competing phases within 25 meV per atom. ASE relaxes each structure, and our own scripts compare their energies. A gas is taken as a solid, with a fixed correction to r²SCAN's gas in the potentials that learned that functional.", "caveats": ["PET-OMat learned PBE, so this tool's usual accuracy against r²SCAN doesn't hold here. In our tests its volumes were typically 2% larger than r²SCAN's, and its formation energies up to 0.3 eV per atom higher, though most of that cancelled in the energy above competing phases.", "Our PAW files hold the 4f electrons of Tb in the core, as those of a trivalent ion, so its 4f moments and levels are left out unless a method treats that shell by name."]}, "notes": ["potential | learned from | space group | volume (Å³ per atom) | formation energy (eV per atom) | height above the lowest mixture (meV per atom)", "PET-MAD is left out, since it didn't learn Tb soundly. PET-OMATPES is left out, since it learned Tb with 4f in the valence, where our DFT holds it in the core.", "PET-OMat learned PBE, so this tool's usual accuracy against r²SCAN doesn't hold here. In our tests its volumes were typically 2% larger than r²SCAN's, and its formation energies up to 0.3 eV per atom higher, though most of that cancelled in the energy above competing phases.", "Fixed settings of the potentials' relaxations of a crystal and its competing phases, unless a run says otherwise: BFGS moves the atoms and the cell together, in steps of up to 0.15 Å, until the forces are under 0.003 eV/Å or ten energies in a row lie within 0.04 meV per atom. It stops after 300 steps, or fewer in a cell of over 20 atoms, and has then settled only if its energy moved by under 2 meV per atom in the last fifth of those steps."], "values": {"volume_in_a_learned_potential_at_its_own_relaxed_structure_in_Å³_per_atom": 12.29, "formation_energy_in_a_learned_potential_at_its_own_relaxed_structures_in_eV_per_atom": -0.528, "energy_above_competing_phases_in_a_learned_potential_at_its_own_relaxed_structures_in_meV_per_atom": 32}, "structure": {"cell": {"a": 3.302, "c": 3.904}, "sites": [["Tb", "1a", 0, 0, 0], ["B", "2d", "1/3", "2/3", 0.5]], "relaxed_in": "r²SCAN", "starting_structure": "a measured one from the Crystallography Open Database"}, "notes_on_the_results": {"notes": ["Learned potentials relaxed the crystal again, with its symmetry kept, so the structure and all values here come from their relaxations and not from DFT's. They give no moments and no gap. This is PET-OMat's structure.", "Relaxed TbB₂: space group P6/mmm, 3 atoms in the primitive cell, 12.29 Å³ per atom, 8.13 g/cm³", "{\"group\": \"P6/mmm\", \"cell\": {\"a\": 3.302, \"c\": 3.904}, \"sites\": [[\"Tb\", \"1a\", 0, 0, 0], [\"B\", \"2d\", \"1/3\", \"2/3\", 0.5]]}", "Neighbours: Tb has 12 B at 2.73 Å and 6 Tb at 3.30 Å. B has 3 B at 1.91 Å and 6 Tb at 2.73 Å.", "PET-OMat | PBE | P6/mmm | 12.29 | −0.528 | 32", "MACE-MPA-0 | PBE | P6/mmm | 12.06 | −0.549 | 39", "Each potential's energies are on its own scale. It relaxed the elements too, and the listed phases that were likeliest to compete: 3 compounds of other formulas. In PET-OMat the energy above these competing phases is 32 meV per atom, which is the height above the mixture.", "In each potential, the lowest mixture is 93% Tb₂B₅ (structure by analogy, space group P2_1/c) and 7% elemental Tb (space group P6_3/mmc), by atoms.", "Relaxing the crystal took one step in PET-OMat and 5 steps in MACE-MPA-0."]}, "run_times": {"this_calculation": ["The learned potentials MACE-MPA-0 and PET-OMat, relaxation in each, 7 runs: from 11 s (3 atoms) to 30 s (28 atoms) on 4 vCPUs (AMD EPYC), summing to 2.1 min.", "The learned potentials MACE-MPA-0, PET-MAD, PET-OMat and PET-OMATPES, relaxation in each (12 atoms): 28 s on 4 vCPUs (AMD EPYC).", "Together these used 10 vCPU-minutes."]}}